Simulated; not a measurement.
{"material": "amorphous SiO₂/largely crystalline HfO₂ with an oxide layer of 50% Bi and 50% Zr", "family": "dipole layers between amorphous silica and largely crystalline hafnia", "design": {"dopant": "Bi", "codopant": "Zr", "share": 50}, "added_cations_1e14_per_cm2": {"Bi": 3.63, "Zr": 3.63}, "method": "Learned potentials made this structure. NEP89 quenched the two films, and PET-MAD relaxed them, and then, with every mass set to 25 u, melted the middle of the stack at 5000 K, held it at 3200 K for 4.5 ps, cooled it to 1400 K in 9 ps and then to 100 K, and relaxed it. r²SCAN at 500 eV (PAW, Γ point, dipole correction) then relaxed it for up to 12 steps, towards 0.12 eV/Å. Atoms tagged 0 stayed where the potentials put them, and those tagged 2 moved as one body. The undoped stacks' and crystalline oxides' values were calculated beforehand in the DFT code, with the same PAW files. A threshold shift is the vacuum step of a blank, which is the same stack with a layer of HfO₂, less this stack's.", "check_against_measurements": "This method missed its check: for six elements, differences between mean shifts were 0.32 V off, where 0.25 was allowed and predicting no change gives 0.44. That supports a large change's direction, and not its size. The other quantities are unchecked. No measured shift was compared for Bi. No measured shift was compared for Zr.", "limits": "There is no silicon channel, gate metal or fixed charge, and the layer was put at the interface by hand. The potentials have no explicit long-range electrostatics. PET-MAD's energies favour large dipoles more than r²SCAN's do, so it probably exaggerates differences between layers. The slab's free faces can set its gap. The melt's height is fixed by an assumed volume for each oxide, which the added thickness mostly repeats.", "note": "This is one small glass. Its step scatters from glass to glass by 0.6 to 1.2 V, depending on the layer, so only the mean of many is a prediction. A state's shares are as the DFT code divides it among the atoms, and another division would give other shares.", "zero_of_the_shifts": "The blank only adds HfO₂ to HfO₂, which should shift nothing, yet its vacuum step lies 0.26 ± 0.05 V from that of the stack with no layer, for an unknown cause. So the zero of these shifts is unsure by about that much, and those from the blank were mostly more negative than the measured ones.", "threshold_shift_of_all_cells_V": {"mean": -0.333, "standard_error": 0.068, "cells": 127, "mean_from_the_stack_with_no_layer": -0.069}, "r2SCAN": {"vacuum_step_hafnia_less_silica_eV": -0.883, "slab_gap_eV": 3.33, "highest_filled_state_shares": {"O": 0.93, "Si": 0.0, "Hf": 0.06, "Bi": 0.01, "Zr": 0.0}, "lowest_empty_state_shares": {"O": 0.42, "Si": 0.02, "Hf": 0.02, "Bi": 0.52, "Zr": 0.02}, "threshold_shift_V": -0.893, "largest_force_left_eV_per_angstrom": 0.562, "dopants": {"Bi": {"effective_coordination_number": 3.44, "oxygen_bond_angstrom": 2.192, "share_of_its_oxygens_on_Si": 0.31, "share_of_its_oxygens_on_Hf": 0.54}, "Zr": {"effective_coordination_number": 5.13, "oxygen_bond_angstrom": 2.09, "share_of_its_oxygens_on_Si": 0.19, "share_of_its_oxygens_on_Hf": 0.81}}, "Si_O_Si_bridges": 44, "oxygens_on_one_Si": 8, "O_O_bonds": 0}, "structure_from_the_learned_potentials": {"cell_angstrom": [10.5, 10.5, 30.0], "elements": "O O Si O Si Si Si O O O O Si O O O O O O O Si O Si O Si O Si Si O O Si O Si O O O O O Si O O Si O Si Si O O Si O O O O Si Si O O O Si O Si O O O O O O O O Si O Si Si O O O O O Hf O O Hf Hf Hf O O Hf O O O O O Hf O O Hf Hf Hf Hf O O O O O Hf O Hf O O O Hf O O O O O O O Hf Hf Hf Hf Hf O Hf Hf O O O O O O Hf O O Hf O O O Hf O O Hf O O O O O O Bi O O Zr Zr O O Bi Bi Zr O O O Zr O Bi O O O", "tags": "1010111001001001011010101001001001000011101110100000010011100111011000101121211111112112222112121211112112212112222211111121211111112111122111111111111111111111111111", "positions_angstrom": [[3.663, 1.392, 10.068], [4.858, 1.587, 7.694], [5.081, 6.997, 9.541], [4.294, 5.002, 6.773], [10.29, 1.413, 10.769], [2.891, 1.318, 11.479], [1.646, 6.956, 15.806], [9.667, 4.363, 6.177], [8.791, 8.791, 8.32], [9.533, 0.408, 9.756], [9.619, 6.216, 7.84], [8.195, 3.984, 6.798], [4.49, 6.251, 10.847], [8.882, 0.385, 5.226], [7.023, 5.058, 6.442], [10.096, 2.943, 10.248], [2.601, 3.229, 5.961], [7.064, 1.463, 13.303], [9.425, 1.142, 12.15], [2.325, 1.642, 6.062], [9.133, 8.788, 14.2], [7.65, 1.052, 6.072], [0.409, 7.747, 16.445], [9.894, 7.629, 8.577], [1.333, 6.998, 14.175], [5.708, 5.776, 7.03], [1.197, 8.036, 6.301], [10.052, 6.289, 12.475], [0.794, 8.129, 7.898], [0.125, 5.529, 6.747], [5.978, 8.291, 9.973], [8.999, 10.402, 8.326], [2.305, 1.253, 7.665], [4.472, 5.954, 13.537], [0.942, 1.291, 5.319], [7.701, 0.554, 7.624], [5.988, 5.991, 8.617], [3.509, 1.893, 8.572], [7.348, 10.303, 11.158], [7.906, 7.597, 11.581], [3.648, 6.427, 12.235], [0.524, 9.231, 5.448], [6.804, 8.771, 11.288], [4.232, 9.253, 12.867], [1.305, 0.996, 11.115], [8.339, 3.732, 8.395], [0.942, 5.749, 13.129], [3.242, 3.494, 8.581], [4.696, 9.592, 7.138], [5.389, 7.23, 6.368], [7.774, 2.646, 6.019], [4.857, 0.524, 6.437], [4.173, 8.086, 7.045], [8.519, 5.087, 10.676], [3.883, 7.493, 8.539], [3.593, 0.827, 5.453], [8.592, 3.594, 10.005], [9.939, 9.701, 19.592], [9.076, 6.525, 11.213], [1.544, 5.079, 7.407], [6.196, 0.616, 5.538], [3.097, 7.633, 16.177], [2.988, 2.577, 12.449], [10.018, 7.305, 10.143], [0.556, 6.672, 5.68], [7.624, 2.504, 10.799], [2.19, 5.707, 12.087], [10.387, 0.167, 5.806], [2.803, 8.039, 6.185], [2.924, 4.26, 7.176], [7.76, 1.235, 11.884], [10.269, 0.291, 7.416], [5.041, 2.741, 21.465], [8.469, 0.876, 21.931], [6.076, 4.487, 22.95], [9.56, 10.024, 16.642], [1.801, 6.234, 23.927], [2.481, 6.236, 21.989], [7.973, 0.896, 18.256], [1.438, 5.903, 20.153], [6.911, 6.228, 17.469], [0.66, 0.694, 16.854], [4.426, 2.987, 18.053], [8.564, 8.06, 21.956], [9.486, 0.985, 23.705], [6.839, 4.659, 18.718], [1.565, 5.403, 16.286], [6.075, 0.987, 22.958], [8.272, 2.735, 24.052], [3.131, 7.985, 23.889], [6.964, 6.239, 22.332], [2.521, 1.494, 16.644], [3.483, 3.807, 15.414], [1.802, 9.731, 23.931], [4.076, 8.001, 22.045], [6.965, 2.736, 22.333], [1.53, 2.704, 20.14], [8.27, 6.229, 24.048], [7.684, 6.36, 20.396], [10.0, 6.089, 19.183], [7.394, 9.513, 20.244], [2.042, 9.796, 18.244], [9.488, 4.485, 23.692], [6.781, 2.56, 16.321], [3.716, 1.026, 18.142], [3.127, 0.983, 23.878], [0.05, 2.727, 22.989], [4.992, 6.245, 21.493], [6.965, 9.737, 22.336], [8.407, 4.481, 21.989], [0.703, 7.829, 20.528], [8.27, 9.731, 24.058], [0.049, 6.232, 22.992], [0.049, 9.731, 23.0], [6.074, 7.987, 22.959], [0.762, 4.48, 24.765], [4.032, 4.476, 22.006], [4.067, 1.01, 22.06], [6.662, 9.814, 18.401], [8.716, 4.62, 19.961], [3.22, 4.525, 17.449], [8.063, 8.003, 18.094], [9.487, 7.985, 23.701], [9.12, 7.877, 19.968], [3.129, 4.487, 23.877], [1.476, 3.81, 18.213], [2.986, 1.066, 20.028], [2.524, 9.798, 22.07], [3.294, 8.016, 12.406], [2.708, 6.286, 18.522], [3.412, 8.175, 18.221], [5.009, 9.763, 21.561], [0.761, 0.985, 24.774], [9.203, 1.023, 19.943], [4.568, 9.822, 17.397], [0.352, 1.541, 18.678], [0.26, 4.204, 20.628], [1.8, 2.732, 23.925], [0.76, 7.979, 24.772], [5.471, 7.732, 17.962], [1.43, 9.792, 20.28], [2.94, 4.348, 20.23], [7.71, 2.672, 20.327], [2.553, 2.683, 22.068], [8.756, 5.716, 16.606], [3.541, 0.019, 12.176], [6.883, 9.825, 16.22], [1.922, 2.636, 14.375], [5.761, 8.838, 12.517], [10.351, 2.471, 16.038], [8.966, 8.191, 16.112], [6.663, 2.646, 18.346], [5.16, 5.39, 16.618], [0.69, 4.357, 13.857], [7.991, 1.114, 15.359], [5.358, 4.424, 14.736], [10.24, 4.268, 16.98], [6.884, 7.29, 15.625], [5.612, 0.951, 18.994], [9.054, 3.47, 18.311], [5.327, 8.537, 15.809], [3.255, 8.382, 20.155], [0.394, 9.349, 13.338], [1.005, 0.146, 14.769], [4.297, 9.496, 14.444], [0.532, 1.073, 21.01]]}, "structure_after_r2SCAN": {"cell_angstrom": [10.5, 10.5, 30.0], "elements": "O O Si O Si Si Si O O O O Si O O O O O O O Si O Si O Si O Si Si O O Si O Si O O O O O Si O O Si O Si Si O O Si O O O O Si Si O O O Si O Si O O O O O O O O Si O Si Si O O O O O Hf O O Hf Hf Hf O O Hf O O O O O Hf O O Hf Hf Hf Hf O O O O O Hf O Hf O O O Hf O O O O O O O Hf Hf Hf Hf Hf O Hf Hf O O O O O O Hf O O Hf O O O Hf O O Hf O O O O O O Bi O O Zr Zr O O Bi Bi Zr O O O Zr O Bi O O O", "tags": "1010111001001001011010101001001001000011101110100000010011100111011000101121211111112112222112121211112112212112222211111121211111112111122111111111111111111111111111", "positions_angstrom": [[3.567, 1.448, 10.094], [4.858, 1.587, 7.694], [5.029, 6.928, 9.553], [4.294, 5.002, 6.773], [10.157, 1.424, 10.828], [2.786, 1.276, 11.501], [0.951, 6.793, 15.597], [9.667, 4.363, 6.177], [8.791, 8.791, 8.32], [9.475, 0.41, 9.77], [9.619, 6.216, 7.84], [8.195, 3.984, 6.798], [4.393, 6.057, 10.756], [8.882, 0.385, 5.226], [7.023, 5.058, 6.442], [9.958, 2.96, 10.333], [2.601, 3.229, 5.961], [6.843, 1.595, 13.254], [9.23, 1.105, 12.16], [2.325, 1.642, 6.062], [8.068, 9.219, 14.196], [7.65, 1.052, 6.072], [-0.43, 7.704, 15.594], [9.894, 7.629, 8.577], [1.304, 6.555, 14.025], [5.708, 5.776, 7.03], [1.197, 8.036, 6.301], [9.868, 6.222, 12.437], [0.794, 8.129, 7.898], [0.125, 5.529, 6.747], [5.883, 8.22, 10.045], [8.999, 10.402, 8.326], [2.305, 1.253, 7.665], [4.114, 5.867, 13.438], [0.942, 1.291, 5.319], [7.701, 0.554, 7.624], [5.988, 5.991, 8.617], [3.509, 1.893, 8.572], [7.158, 10.291, 11.234], [7.804, 7.628, 11.647], [3.399, 6.254, 12.047], [0.524, 9.231, 5.448], [6.628, 8.753, 11.382], [3.911, 9.049, 12.716], [1.174, 1.056, 11.185], [8.339, 3.732, 8.395], [0.759, 5.497, 12.907], [3.242, 3.494, 8.581], [4.696, 9.592, 7.138], [5.389, 7.23, 6.368], [7.774, 2.646, 6.019], [4.857, 0.524, 6.437], [4.173, 8.086, 7.045], [8.334, 5.108, 10.626], [3.883, 7.493, 8.539], [3.593, 0.827, 5.453], [8.473, 3.598, 10.012], [8.998, 9.81, 19.725], [8.92, 6.526, 11.18], [1.544, 5.079, 7.407], [6.196, 0.616, 5.538], [2.268, 7.542, 16.235], [2.948, 2.43, 12.606], [9.907, 7.301, 10.146], [0.556, 6.672, 5.68], [7.481, 2.496, 10.751], [1.97, 5.488, 11.815], [10.387, 0.167, 5.806], [2.803, 8.039, 6.185], [2.924, 4.26, 7.176], [7.565, 1.263, 11.878], [10.269, 0.291, 7.416], [4.198, 2.758, 21.438], [7.613, 0.888, 21.89], [5.216, 4.507, 22.934], [8.843, 9.927, 16.727], [0.941, 6.253, 23.91], [1.644, 6.269, 21.989], [7.123, 0.845, 18.302], [0.623, 5.96, 20.178], [6.171, 6.202, 17.647], [-0.059, 0.616, 16.838], [3.624, 2.924, 18.054], [7.7, 7.994, 21.946], [8.626, 1.004, 23.688], [6.137, 4.52, 18.693], [0.656, 5.351, 16.322], [5.214, 1.006, 22.941], [7.412, 2.754, 24.035], [2.271, 8.005, 23.872], [6.104, 6.259, 22.315], [1.792, 1.447, 16.577], [2.763, 3.869, 15.414], [0.941, 9.75, 23.914], [3.224, 8.021, 22.044], [6.105, 2.755, 22.316], [0.778, 2.746, 20.151], [7.41, 6.248, 24.031], [6.794, 6.361, 20.258], [9.203, 6.078, 19.206], [6.437, 9.315, 20.25], [1.237, 9.738, 18.2], [8.628, 4.505, 23.675], [6.004, 2.498, 16.356], [2.9, 0.948, 18.136], [2.267, 1.002, 23.861], [-0.81, 2.746, 22.972], [4.156, 6.264, 21.478], [6.105, 9.756, 22.319], [7.547, 4.531, 21.967], [-0.143, 7.9, 20.472], [7.41, 9.75, 24.041], [-0.811, 6.252, 22.975], [-0.812, 9.75, 22.983], [5.214, 8.006, 22.942], [-0.099, 4.5, 24.748], [3.202, 4.496, 22.01], [3.215, 1.028, 22.054], [5.839, 9.732, 18.42], [7.926, 4.621, 19.983], [2.43, 4.511, 17.464], [7.354, 7.994, 18.054], [8.626, 8.005, 23.684], [8.28, 7.923, 19.97], [2.269, 4.506, 23.86], [0.75, 3.703, 18.207], [2.166, 1.048, 20.031], [1.637, 9.821, 22.039], [3.064, 7.855, 12.041], [1.851, 6.264, 18.522], [2.618, 8.128, 18.243], [4.141, 9.787, 21.581], [-0.099, 1.005, 24.757], [8.431, 1.246, 19.882], [3.748, 9.757, 17.328], [-0.249, 1.374, 18.694], [-0.494, 4.241, 20.68], [0.94, 2.751, 23.908], [-0.1, 7.999, 24.755], [4.698, 7.708, 18.031], [0.536, 9.899, 20.248], [2.164, 4.393, 20.208], [6.82, 2.68, 20.349], [1.739, 2.724, 22.063], [7.953, 5.465, 16.803], [3.364, -0.113, 12.053], [6.126, 9.668, 16.244], [1.524, 2.472, 14.279], [5.514, 8.765, 12.552], [9.436, 2.361, 16.104], [8.071, 8.248, 16.011], [5.778, 2.552, 18.368], [4.399, 5.404, 16.724], [0.368, 4.062, 13.472], [7.351, 1.097, 15.412], [4.744, 4.398, 14.862], [9.459, 4.137, 17.079], [6.171, 7.145, 15.714], [4.749, 0.843, 19.019], [8.489, 3.212, 18.603], [4.57, 8.388, 15.847], [2.431, 8.363, 20.154], [-0.46, 9.274, 13.509], [0.22, 0.169, 14.78], [3.675, 9.155, 14.298], [-0.311, 1.19, 21.043]]}, "run_times": ["melt and quench of 2 cells with the learned potential PET-MAD, 64 runs (166 atoms): 2,964 to 5,564 s each on 4 vCPUs (AMD EPYC).", "r²SCAN relaxation, 128 runs (166 atoms): 110 to 725 s each on 16 vCPUs (AMD EPYC, Intel Xeon).", "HSE06 single point, 4 runs (166 atoms): 494 to 808 s each on 16 vCPUs (AMD EPYC, Intel Xeon)."]}